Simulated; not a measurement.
{"property": "charge levels of a point defect", "host": "3C-SiC", "formula": "SiC", "space_group": "F-43m", "defect": "vanadium (V, which isn't a vacancy) on a site of Si", "symbol": "V_Si", "method": "The defects' values and the gaps are calculated by DFT, and not measured. The main ones are the hybrid HSE06's, with r²SCAN's beside them where those were obtained. The program is the DFT code, a plane-wave PAW code, at 420 eV, with one mean-value k-point in each supercell. In every functional the cell is held at r²SCAN's lattice, and the host's sites and the distances between them are r²SCAN's. At each charge r²SCAN relaxed many starts in the small cell (sites, bonds made or broken, spins and random moves), and the best of those in the main cell. HSE06 then relaxed the best few at the charges that might be stable, with further starts where a carrier might settle on one atom. In the main cell the lowest states' energies add r²SCAN's change from that k-point to a 2×2×2 mesh. Charged cells have Kumagai and Oba's correction (Phys. Rev. B 89, 195205), by our own code, with the static permittivity. Band edges are the perfect crystal's in the same functional, a hybrid's from a coarse mesh plus r²SCAN's change to a fine one, and they aren't shifted to the measured gap. As a check of the size, r²SCAN's lowest structures were relaxed again in the large cell. There is no spin–orbit coupling, dispersion term or vibrational energy. Each run's spin is collinear and fixed. Open shells with no net spin were tried only on dangling bonds in a covalent crystal, or where some moments had turned over by themselves. Holes on separate anions were mostly tried only with parallel spins, so their net spin is undecided.", "known_error": "Against 60 measured levels of pairs, most of them in Si and none a deep one in an oxide, this method's HSE06 missed by 0.09 eV on average and by at most 0.42, so close levels or spins may be in the wrong order, and 14 of the 60 came out metastable or at or beyond a band's edge. Against 18 measured binding energies HSE06 missed by 0.21 eV on average and by at most 0.74, nearly always binding too strongly. Other functionals' values weren't checked against measurements. Levels in wide-gap oxides and nitrides are probably less sure, since they move with the share of exact exchange. The large cell moved about 95% of r²SCAN's levels and bindings by 0.09 eV or less, though it tends to move a layered host's further. Searching 61 defects again, with three times the random moves, found a lower state in HSE06 for 5 of them, by 0.2 to 0.5 eV, and at 7 of 183 stable charges.", "definitions": "Each charge has the lowest sites, shape and spin that were found for it, so a level may join states on unlike sites. Levels are thermodynamic. Stable charges, structures and unlabelled values are HSE06's. A level at or just beyond an edge is of a localised state, and may lie inside the real gap, above all where HSE06's is too narrow. Another functional's values are for the same charges, from its own valence band, and may lie outside its own gap. They're left out where no such state was obtained in it, or its lowest isn't counted. A state isn't counted if a carrier has over 30% of its weight spread on the far half of the atoms, so shallow, hydrogen-like levels are missing, and such a donor or acceptor shows as charged across the gap. Nor is one in which the host breaks down at an extreme charge, by joining its anions with more holes than the parts bring or by further atoms leaving their sites, though most that have a milder charge's shape do count, as do most pairs with v_O at +2. Such states weren't searched in full. A state's energy is its cell's less the perfect cell's, with its electrons exchanged at the valence band's top and no reservoir for its atoms. Its nearest atoms are in Å from its middle. An atom's moment is the spin in its share of the cell, which can be a neighbour's dangling bond's. A small v is a vacancy.", "notes_with_values_in_HSE06_unless_they_name_another_method": [], "band_gap_eV": {"HSE06": 2.23, "r2SCAN": 1.71}, "stable_charges_in_HSE06": [1, 0, -1], "charge_transition_levels": [{"transition": "(+1/0)", "above_valence_band_eV": {"HSE06": 1.18, "r2SCAN": 1.09, "r2SCAN_in_the_large_cell": 1.09}, "below_conduction_band_in_HSE06_eV": 1.05}, {"transition": "(0/-1)", "above_valence_band_eV": {"HSE06": 2.08, "r2SCAN": 1.85, "r2SCAN_in_the_large_cell": 1.85}, "below_conduction_band_in_HSE06_eV": 0.15}], "states": [{"method": "HSE06, with r²SCAN's change to the finer mesh in its energy", "charge": 1, "stable_for_fermi_levels_eV": [0.0, 1.18], "net_spin_μB": 0, "structure": "One V lies on a 4-fold site of Si, with 4 C at 1.91 Å.", "energy_eV": {"HSE06": -2273.959}, "of_which_Kumagai_Oba_correction_eV": 0.19, "nearest_atoms": ["V 0.00 0.00 0.00", "C 1.10 -1.11 -1.10", "C -1.11 1.10 -1.10", "C 1.10 1.10 1.11", "C -1.10 -1.10 1.10"]}, {"method": "HSE06, with r²SCAN's change to the finer mesh in its energy", "charge": 0, "stable_for_fermi_levels_eV": [1.18, 2.08], "net_spin_μB": 1, "structure": "One V lies on a 4-fold site of Si, with 4 C at 1.96 Å. Its largest moments, in μB, are 0.99 on V.", "energy_eV": {"HSE06": -2272.78}, "of_which_Kumagai_Oba_correction_eV": 0, "nearest_atoms": ["V 0.00 0.00 0.00", "C -1.15 1.12 -1.12", "C 1.15 1.12 1.13", "C 1.15 -1.13 -1.12", "C -1.15 -1.13 1.13"]}, {"method": "HSE06, with r²SCAN's change to the finer mesh in its energy", "charge": -1, "stable_for_fermi_levels_eV": [2.08, 2.23], "net_spin_μB": 2, "structure": "One V lies on a 4-fold site of Si, with 4 C at 2.02 Å. Its largest moments, in μB, are 1.84 on V.", "energy_eV": {"HSE06": -2270.702}, "of_which_Kumagai_Oba_correction_eV": 0.109, "nearest_atoms": ["V 0.00 0.00 0.00", "C 1.17 1.16 1.16", "C -1.16 1.17 -1.17", "C -1.17 -1.17 1.17", "C 1.17 -1.17 -1.17"]}], "search": {"charges_tried": [-3, -2, -1, 0, 1, 2, 3], "r2SCAN_relaxations_in_the_small_cell": 324, "r2SCAN_relaxations_in_the_main_cell": 12, "HSE06_relaxations": 3}, "host_crystal": {"lattice": "relaxed in r²SCAN", "primitive_cell_Å": ["2.1781 -2.1781 0.0000", "-2.1781 0.0000 -2.1781", "2.1781 2.1781 0.0000"], "atoms_Å": ["Si 0.0000 0.0000 0.0000", "C 1.0891 -1.0891 -1.0891"], "static_permittivity_in_r2SCAN_xx_yy_zz": [9.8, 9.8, 9.8], "supercells": {"small": {"atoms": 90, "nearest_image_Å": 10.2}, "main": {"atoms": 216, "nearest_image_Å": 13.1, "matrix": [[-3, 0, 3], [-3, 0, -3], [-3, -6, -3]], "k_point": [0.23, -0.23, -0.25]}, "large": {"atoms": 512, "nearest_image_Å": 17.4}}}, "run_times": ["search of many r²SCAN relaxations, four at a time, in the small cell, 7 runs (90 atoms): 294 to 1,419 s each on 16 vCPUs (AMD EPYC).", "r²SCAN relaxation, in the main cell, 13 runs: 47 to 201 s each on 8 vCPUs (AMD EPYC).", "HSE06 band edges, in the primitive cell (2 atoms): 6 s on 32 vCPUs (AMD EPYC).", "r²SCAN band edges, in the primitive cell, 2 runs (2 atoms): 4 to 17 s each on 32 vCPUs (AMD EPYC).", "HSE06 relaxation, in the main cell, 4 runs: 5 to 19 s each on one H100.", "r²SCAN single point, in the main cell on 2×2×2 k-points, 8 runs: 59 to 201 s each on 16 vCPUs (AMD EPYC).", "r²SCAN single point, in the main cell, 3 runs: 33 to 124 s each on 8 vCPUs (AMD EPYC, Intel Xeon).", "r²SCAN relaxation, in the large cell, 4 runs: 6 to 10 s each on one H100."]}